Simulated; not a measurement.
{"formula": "Ga2TeSe2", "space_group": "I4_1md", "property": "point defect", "of": {"defect": "Se on Te's site"}, "method": {"name": "HSE06 supercell at one k-point, with the atoms held where r²SCAN+rVV10 left them after a search in PBEsol, and corrected for its size", "program": "VASP 6.6.1, with our DFT code for the band gap and the permittivities, and pydefect 0.10.1 for the correction", "known_error": "This sort of defect wasn't checked systematically, but donors' levels deeper than 0.1 eV were 0.3 eV from measured ones on average, and anion vacancies' 0.5 eV."}, "notes": ["Charges from +2 to −2 were calculated, in a supercell of 50 atoms whose images lie 10.7 Å apart. There, at one mean-value k-point, away from Γ, VASP relaxed 16 defect structures with PBEsol, and then, with r²SCAN+rVV10, the best at each charge that the defect held. A relaxation stops, often at its first step in the second functional, once it is predicted to gain under 4 meV more in the first or 8 meV in the second, and that gain is counted. One that runs out of steps may have up to 50 meV left. The size correction (after Kumagai and Oba) uses a static permittivity of 7.8 to 9.5 by axis.", "An electron that might trap itself beside it wasn't sought. Only the nearest neighbours are listed, so longer bonds may be left out.", "The remaining notes are on the crystal's structure and ground state.", "The gap in r²SCAN+rVV10 is typically 20 to 30% too narrow, by our tests.", "With spin–orbit coupling a gap in r²SCAN+rVV10 is usually too narrow, so it needn't be nearer the real one than the gap without."], "caution": "Some of these results are doubtful; see the notes after them.", "structure": {"cell": {"a": 7.279, "c": 10.672}, "sites": [["Ga", "8b", 0, 0.2252, 0], ["Te", "4a", 0, 0, 0.5994], ["Se", "8b", 0, 0.2497, 0.2256]], "relaxed_in": "r²SCAN+rVV10", "starting_structure": "a calculated one from the Materials Project"}, "values": {"host_band_gap_eV": 2.52, "stable_charges": null, "transition_levels": [{"charges": "0/-2", "above_valence_band_eV": null, "below_conduction_band_eV": null}]}, "ground_state": {"method": "r²SCAN+rVV10", "program": "our DFT code", "energy_above_hull_meV_per_atom": 0, "magnetic_order": "none"}, "notes_on_the_results": {"notes": ["VASP then ran HSE06 on two of the defect's structures and on the perfect cell, with the atoms held. Those are the states that were stable in r²SCAN or might become so, and the hybrid hasn't tested any other charge. The valence-band top is the perfect cell's highest level, moved by r²SCAN's step from its k-point to the true top, and the gap of 2.5 eV is HSE06's by our DFT code. These values leave out spin–orbit coupling, which narrows the ground state's gap by 0.17 eV.", "As the Fermi level rises through the gap, the defect's charge seems to go from 0 to −2. (0/−2) isn't settled: at a charge of −1, no state was found that holds its hole, but with a calculated band mass of 0.9 free-electron masses that would be bound too tightly for a hydrogen-like model. Whatever that state's energy, the charges 0 and −2 cross 2.39 eV above the valence-band top and 0.13 eV below the conduction-band bottom. The charge of 0 may not be stable at all, since the state at a charge of −1 may lie lower. No positive state was found to be stable in the gap.", "Counting from the valence-band top, the study from r²SCAN+rVV10's energies, in the same gap, has (0/−2) unsettled at 2.27 eV.", "At a charge of 0, it has 2 Ga at 2.38 Å, where Te had 2 Ga at 2.57 Å. At a charge of −2, it has 2 Ga at 2.33 to 2.39 Å, where Te had 2 Ga at 2.57 Å, and lies 1.1 Å off the site, and one Ga atom has moved 1.2 Å towards the defect's site.", "HSE06 often makes so wide a gap too narrow, by a few tenths of an eV or, in the widest, by over 2 eV, so levels may lie further from one edge or both than is given, and one just inside the true gap may be missed."]}, "run_times": {"this_property": ["Our DFT code, r²SCAN single point, 2 runs (10 atoms): 11 s (75 k-points) and 16 s (5×5×5 k-mesh) on 4 vCPUs (Intel Xeon 6975P-C).", "Our DFT code, r²SCAN single point with band energies, 3 runs (10 atoms, 75 k-points): from 13 s (bands at 4 k-points) to 23 s (bands at 43 k-points) on 4 vCPUs, summing to 56 s.", "Our DFT code, HSE06 single point with band energies (10 atoms, 75 k-points, bands at 1 k-point): 83 s on 16 vCPUs (AMD EPYC).", "Our DFT code, r²SCAN DFPT Γ-point phonons, permittivity and Born charges with their ground state (10 atoms, 75 k-points, further k-points of its own for the field's response): 49 s on 16 vCPUs (AMD EPYC).", "pydefect, finite-size charge corrections, 15 runs: 2 to 3 s each on 4 vCPUs, summing to 38 s.", "Its runs, timed or not, include those on the perfect crystal, and the semilocal search for the defect's structures."]}}